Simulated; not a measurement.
{"formula": "V4CrRu5", "space_group": "P4/mmm", "property": "Mössbauer parameters", "of": {"nucleus": "99Ru"}, "method": {"name": "r²SCAN", "program": "dft", "known_error": "In our tests its isomer shifts missed 11 measured ones by 0.06 mm/s on average, of a range of 1.9."}, "notes": ["The parameters are for atoms at rest. Velocities are for the γ ray of 89.4 keV. The coupling is eQVzz, for the excited level's tabulated quadrupole moment Q of +231 mb (Stone, IAEA, INDC(NDS)-0833, 2021). A site's number counts its element's sites in the structure's order.", "The hyperfine field rests on the calculated magnetic order, leaves out its orbital and dipolar parts, which can be as large, and isn't given as a value. In our tests on two oxides, with parallel spins, it was 0.9 and 2.9 times the measured one.", "The isomer shift is against Ru metal, from the density at the nucleus by a straight line that is fitted to the measured shifts of 11 sites. Four of those are complex ions, which we calculated in salts of our own choice. We haven't compared this nucleus's calculated couplings with measured ones.", "The gradients are those of the magnetic state, whose order, uneven filling of the orbitals or slight distortion can give a site a gradient or an asymmetry that the structure's symmetry forbids.", "The remaining notes are on the crystal's structure and ground state.", "r²SCAN puts the magnetic metals Cr, Fe and Co too low in energy beside many of their compounds, so one that has been made can seem unstable, most of all where that element is among its competing phases.", "r²SCAN can give a metal moments that are too large, or that the real one lacks, and can choose the wrong order."], "values": {"sites": {"Ru1": {"isomer_shift_mm_per_s": 0.07, "quadrupole_coupling_mm_per_s": -0.01, "Vzz_1e21_V_per_m2": -0.188, "asymmetry": 0, "Vzz_axis": "along c", "contact_hyperfine_field_T": null}, "Ru2": {"isomer_shift_mm_per_s": 0.04, "quadrupole_coupling_mm_per_s": -0.13, "Vzz_1e21_V_per_m2": -1.66, "asymmetry": 0.22, "Vzz_axis": "along c", "contact_hyperfine_field_T": null}, "Ru3": {"isomer_shift_mm_per_s": 0.06, "quadrupole_coupling_mm_per_s": -0.12, "Vzz_1e21_V_per_m2": -1.57, "asymmetry": 0.18, "Vzz_axis": "along c", "contact_hyperfine_field_T": null}}, "mean_isomer_shift_mm_per_s": 0.05}, "structure": {"cell": {"a": 2.992, "c": 15.144}, "sites": [["V", "2g", 0, 0, 0.1977], ["V", "2g", 0, 0, 0.3999], ["Cr", "1a", 0, 0, 0], ["Ru", "1d", 0.5, 0.5, 0.5], ["Ru", "2h", 0.5, 0.5, 0.1137], ["Ru", "2h", 0.5, 0.5, 0.3037]], "relaxed_in": "r²SCAN", "starting_structure": "a calculated one from the Alexandria database"}, "ground_state": {"method": "r²SCAN", "program": "dft", "energy_above_hull_meV_per_atom": 37, "magnetic_order": "ferrimagnetic"}, "notes_on_the_results": {"notes": ["At Ru1 the calculation gives a contact hyperfine field of −4.5 T, counted as positive along the crystal's net spin moment.", "At Ru2 the calculation gives a contact hyperfine field of −0.4 T, counted as positive along the crystal's net spin moment.", "At Ru3 the calculation gives a contact hyperfine field of −1.2 T, counted as positive along the crystal's net spin moment.", "By Löwdin's projections, Ru1's d orbitals hold 7.35 electrons, and dxy + dx²−y² − (dxz + dyz)/2 − dz² is +0.01, with z along the axis of Vzz; Ru2's d orbitals hold 7.37 electrons, and dxy + dx²−y² − (dxz + dyz)/2 − dz² is −0.05, with z along the axis of Vzz; Ru3's d orbitals hold 7.34 electrons, and dxy + dx²−y² − (dxz + dyz)/2 − dz² is 0.00, with z along the axis of Vzz. These counts move charge from anions to cations, so they compare only between sites with like neighbours, and to about 0.03 electron. A positive imbalance makes Vzz more positive, but uneven p orbitals, which aren't counted, often outweigh it.", "The remaining notes are on the crystal's structure and ground state.", "Against the structure on which the magnetic orders were first compared, the lowest one's relaxation shifts atoms by up to 0.07 Å."]}, "run_times": {"this_property": ["r²SCAN single point with electric field gradients, 2 runs (20 atoms, spin-polarised): 79 s (324 k-points) and 98 s (675 k-points) on 16 vCPUs (AMD EPYC).", "r²SCAN single point (20 atoms, 324 k-points, spin-polarised): 56 s on 16 vCPUs (AMD EPYC).", "Together these used 62 vCPU-minutes."]}}